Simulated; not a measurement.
{"formula": "YbTe", "space_group": "Fm-3m", "property": "relaxed structure and ground state", "method": {"name": "LDA", "program": "dft", "in_general": "The crystal is relaxed with density functional theory in a plane-wave PAW code, using LDA, the local density approximation, with spin. DFT starts from a learned potential's guess (PET-MAD or PET-OMat) where that lies near the starting structure, and from the starting structure too where the guess goes far. A few collinear magnetic orders are tried wherever a moment survives, and the relaxation keeps the starting symmetry unless such an order lowers it. All this is at 0 K, for perfectly ordered crystals, without zero-point energy, spin–orbit coupling, a Hubbard U or long-range dispersion forces.", "caveats": ["Its PAW files were made for PBE, and in tests two programs' LDA formation energies typically differed by 0.01 eV per atom, and by 0.02 in oxides."]}, "caution": "Some of these results are doubtful; see the notes after them.", "values": {"volume_Å3_per_atom": 28.0, "density_g_per_cm3": 8.92, "formation_energy_eV_per_atom": -1.584, "band_gap_eV": 0.0, "magnetic_order": "none"}, "structure": {"cell": {"a": 6.073}, "sites": [["Yb", "4a", 0, 0, 0], ["Te", "4b", 0.5, 0.5, 0.5]], "relaxed_in": "LDA", "starting_structure": "a measured one from the Crystallography Open Database", "before_relaxation": {"space_group": "Fm-3m", "cell": {"a": 6.366}, "sites": [["Yb", "4a", 0, 0, 0], ["Te", "4b", 0.5, 0.5, 0.5]]}}, "measured": ["Measured at an unlisted temperature: a = 6.366 Å (Colloques Internationaux du Centre National de la Recherche Scientifique 157, 397, 1967; COD 1540129). The relaxed volume is 13.2% smaller."], "notes_on_the_results": {"notes": ["Relaxed YbTe: space group Fm-3m, 2 atoms in the primitive cell, 28.00 Å³ per atom, 8.92 g/cm³", "Neighbours: Yb has 6 Te at 3.04 Å [YbTe₆ octahedron]. Te has 6 Yb at 3.04 Å.", "Formation energy: −1.584 eV per atom, from fcc Yb (space group Fm-3m) and trigonal Te (space group P3_121).", "Magnetism: no moments. No lower state came from starting with parallel spins.", "Band gap (LDA): none, as the valence and conduction bands overlap, by at least 0.26 eV. The density of states at the Fermi level, averaged over about 0.1 eV, is 0.43 per eV per atom. But LDA puts ytterbium's filled 4f states too high, which often closes a gap. The electrons here nearly fill whole bands, so the real crystal may well be a semiconductor."], "on_the_method": {"caveats": ["The density of states at the Fermi level, averaged over about 0.1 eV, is 0.43 per eV per atom. But LDA puts ytterbium's filled 4f states too high, which often closes a gap."]}}, "run_times": {"this_calculation": ["LDA single point, 4 runs (2 atoms): from 2 s (5×5×5 k-mesh, spin-polarised) to 4 s (1,024 k-points, spin-polarised, light settings) on 4 vCPUs (Intel Xeon), summing to 11 s.", "LDA relaxation, 2 runs (2 atoms): 5 s (11×11×11 k-mesh, 5 steps) and 9 s (16×16×16 k-mesh, 4 steps) on 4 vCPUs (Intel Xeon).", "LDA single point with band energies (2 atoms, 9×9×9 k-mesh, bands at 132 k-points): 2 s on 4 vCPUs (Intel Xeon).", "Together these used 1.8 vCPU-minutes."]}}